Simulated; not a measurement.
{"title": "XeF₂ breaking its Xe–F bond, on bare Ru(0001)", "sort": "an etchant's dissociation", "process": "chemical etching, by neutral molecules or atoms in a vacuum, with no ions, light or solvent", "equation": "the surface + XeF₂(g) → F (on 3 Ru) + XeF (on 2 Ru)", "notation": "A star marks an atom that is bound to the rest of the solid, a dot a dangling bond, and (g) one molecule or atom in the gas.", "surface": "bare Ru(0001).", "molecules": ["XeF₂, xenon difluoride"], "series": [{"series": "A molecule breaks one of its bonds on a bare surface (the surface: bare Ru(0001))", "what_changes": "the etchant", "here": "XeF₂"}, {"series": "A molecule breaks one of its bonds on a bare surface (the etchant: XeF₂)", "what_changes": "the surface and its site", "here": "bare Ru(0001)"}], "method": {"slab": "The slab was cut from the bulk crystal, with 4 atomic layers. The lowest 2 are held at the bulk's places. For this record DFT relaxed all but the 32 held atoms of the slab's 64 (Ru₆₄), in a periodic cell of 10.79 by 10.79 Å at 120° (1.01 nm²) that is 25 Å high.", "dft": "Plane-wave PAW DFT, with a cutoff of 570 eV (around which the plane waves fade out), a 3×3 mesh of k-points shifted from Γ by 0.5 and 0.5 of a step, Gaussian smearing of 0.2 eV and a dipole correction. Each gas is one molecule in a box, at the same cutoff. Structures were converged on r²SCAN+rVV10's own forces, to 0.03 eV/Å unless a doubt says otherwise, by our optimiser, in which a learned potential only chooses the next point. Each energy is then a single point with a search for lower electronic states, magnetic ones included. The values in rev-vdW-DF2 and RPBE are such single points on r²SCAN+rVV10's structures, and not those methods' own minima or saddles. RPBE has no dispersion term, so can put a state that dispersion binds, as it does a large adsorbed molecule, far too high.", "search": "Paths were searched with the potential PET-MAD (PET-MAD-S 1.6, learned from r²SCAN without spin), with D3(BJ) added. From 1 choice of reacting atoms it relaxed 80 poses with the bonds half made, tried to climb from 16 of them to saddles, and drove the bonds from 10 other starts, and found 10 paths, repeats included. One of the lowest paths was then tried in DFT. A lower path, or another reaction altogether, may exist. Any barrier between the gas and the path's start wasn't searched for in DFT. Beside those counts, a second search from 40 new starts, with another learned potential, offered DFT no further path. The lowest product was sought from poses of the whole gas, and then by 412 relaxations in another learned potential, with the fragments set down at random sites or as in like cases' products. DFT relaxed 4 of the forms that those searches gave. The times that are listed leave out those searches' runs on the potentials.", "zero_point_terms": "They are harmonic, from the vibrations of 4 atoms at and around the reacting bonds, with all the others held."}, "known_errors": ["This sort of step hasn't been checked against measurements. Where 17 saddles from the same search were set against experiments, mostly for small molecules on silicon and metals, r²SCAN+rVV10's energy from the gas was off by 0.38 eV on average (70% of their mean size), and too low in 16. In a related check of 14 measured bonds of H, O, Cl and I atoms to metals, r²SCAN+rVV10 overbound by a mean 12% (28% in the four with a halogen), where RPBE erred by 5%.", "In a random 44 steps with a whole barrier, a harder search from another seed moved that by a mean 0.04 eV (3%), and lowered no highest saddle by over 0.05 eV, but in two it found only a barrier 0.3 or 0.5 eV (5 or 48%) higher. Of eight with a partial or stray path, it lowered one by 1.05 eV (75% of those barriers' mean). Of 11 with no barrier, it gave a saddle in one. ", "Energies are electronic ones, extrapolated to no smearing, with no zero-point, thermal or entropy terms and no spin–orbit coupling. They hold for this slab and coverage, and the slab's size wasn't varied for this case."], "reacting_bonds": {"mechanism_searched": "One Xe–F bond parts. The halves were drawn towards open atoms of the surface, but are free to end anywhere, or to part further.", "site_and_mechanism": "with only F drawn to Ru", "bonds_to_break": ["F66–Xe65"], "pairs_that_the_search_drew_together": ["Ru49–F66"]}, "outcome": "No barrier was found along this path. DFT followed it downhill to the reacted state. It starts 0.25 eV below the reactants apart, with the gas's nearest atom 3.3 Å from one of the surface's.", "values": [{"quantity": "barrier from the path's start to its end", "definition": "No saddle was found, in r²SCAN+rVV10. The other methods didn't test that.", "eV": {"r²SCAN+rVV10": 0.0}}, {"quantity": "reaction energy", "definition": "The energy of the path's end less that of the reactants apart. It's negative where the step releases energy. The product is the minimum in which this path ends, and may not be the lowest.", "eV": {"r²SCAN+rVV10": -2.86, "rev-vdW-DF2": -2.47, "RPBE": -1.69}, "agreement": "The slab's 2 methods with dispersion agree on the sign, and span 0.39 eV, or 14% of r²SCAN+rVV10's value. RPBE, without dispersion, has the same sign as r²SCAN+rVV10.", "zero_point_term_to_add_eV": {"r²SCAN+rVV10": -0.01}}], "notes": ["A separate search over sites and conformers found no product of this equation alone that lies more than 0.05 eV below this path's."], "states": {"about": "All of these are r²SCAN+rVV10's, unless a key names another method. An atom's number is its place in the cell, and a bonded neighbour is any atom within about 1.3 times the sum of the covalent radii, which at a saddle can be a mere contact. Energies count from the surface before the step, with any arriving gas far away. Where a molecule has no bound empty level, its LUMO is a state of its box. A d band's centre is taken from 10 eV below the Fermi level to 5 eV above. The dipole is the whole cell's, and is positive where its positive end is on top.", "in_order": [{"state": "the surface before the step", "is": "a minimum", "bonded_neighbours_Å": {"Ru49": "9 Ru at 2.57 to 2.70"}, "bader_charges_e": {"Ru49": -0.06}, "work_function_eV": 5.15, "d_band_centres_from_the_fermi_level_eV": {"Ru49": -1.65}, "dipole_e_Å": 0.02}, {"state": "the arriving gas", "is": "a molecule of XeF₂", "lengths_Å": {"F66–Xe65": 1.99}, "bonded_neighbours_Å": {"Xe65": "F66 1.99, F67 1.99", "F66": "Xe65 1.99"}, "bader_charges_e": {"Xe65": 1.21, "F66": -0.6}, "homo_lumo_gap_eV": {"r²SCAN+rVV10": 4.71}}, {"state": "the path's start", "is": "no minimum, but the point from which DFT's free relaxation began, as the potential's search placed it", "energy_eV": -0.25, "lengths_Å": {"F66–Xe65": 2.02, "Ru49–F66": 3.28}}, {"state": "the path's end", "is": "a minimum", "energy_eV": -2.86, "lengths_Å": {"F66–Xe65": 3.52, "Ru49–F66": 2.23}, "bonded_neighbours_Å": {"Ru49": "F66 2.23, 9 Ru at 2.57 to 2.74", "Xe65": "F67 2.21, Ru52 2.87, Ru63 2.91", "F66": "Ru49 2.23, Ru61 2.25, Ru64 2.25"}, "bader_charges_e": {"Ru49": 0.14, "Xe65": 0.41, "F66": -0.67, "sum over the atoms from the gas": -0.9}, "work_function_eV": 6.65, "dipole_e_Å": -0.83, "other_bonds_since_the_reactants": "Ru52–Xe65, Ru61–F66, Ru63–Xe65 and Ru64–F66 formed"}]}, "structures": {"about": "Positions in Å of the reacting groups and the atoms that hold them, with the vacuum along +z. The minima and saddles are r²SCAN+rVV10's. The slab is periodic in its plane, so two bonded atoms may be printed a cell apart.", "the path's start": "Ru49 1.35 0.78 12.32; Ru52 2.69 -1.56 12.31; Ru61 -1.36 0.78 12.31; Ru63 1.34 -3.89 12.30; Ru64 0.00 -1.56 12.31; Xe65 1.37 -0.42 17.44; F66 1.10 0.26 15.55; F67 1.64 -1.08 19.30", "the path's end": "Ru49 1.32 0.78 12.30; Ru52 2.71 -1.58 12.31; Ru61 -1.34 0.78 12.31; Ru63 1.36 -3.90 12.32; Ru64 -0.03 -1.53 12.28; Xe65 2.07 -2.69 14.88; F66 0.01 0.01 13.93; F67 2.06 -2.66 17.09"}, "run_times": ["search for the step's paths with the learned potential PET-MAD and D3(BJ) (67 atoms): 401 s on 16 vCPUs (Intel Xeon).", "starts for a second search with the learned potential PET-MAD and D3(BJ) (67 atoms): 291 s on 8 vCPUs (AMD EPYC).", "searches for saddles and their ends with a learned potential, and not DFT (67 atoms): 6 s on one shared H100.", "r²SCAN+rVV10 relaxation, with the learned potential PET-MAD choosing the steps, 5 runs (64 to 67 atoms): 163 to 1,241 s each on 16 vCPUs (AMD EPYC, AMD EPYC 9755, Intel Xeon 6975P-C).", "r²SCAN+rVV10 single point, with a search for lower electronic states, 7 runs (64 to 67 atoms): 698 to 2,069 s each on 16 vCPUs (AMD EPYC, AMD EPYC 9755, Intel Xeon, Intel Xeon 6975P-C, Intel Xeon Platinum 8488C).", "r²SCAN+rVV10 relaxation of a molecule in the DFT code, with the learned potential PET-MAD choosing the steps (3 atoms): 23 s on 8 vCPUs (AMD EPYC).", "r²SCAN+rVV10 single point of a molecule in the DFT code, with a search for lower electronic states (3 atoms): 21 s on 8 vCPUs (AMD EPYC).", "r²SCAN+rVV10 search for saddles and their ends in the DFT code, with the learned potential PET-MAD choosing the steps (67 atoms): 1,327 s on 16 vCPUs (Intel Xeon).", "rev-vdW-DF2 single point of a molecule in the DFT code, with a search for lower electronic states (3 atoms): 26 s on 8 vCPUs (Intel Xeon).", "RPBE single point of a molecule in the DFT code, with a search for lower electronic states (3 atoms): 15 s on 8 vCPUs (Intel Xeon).", "rev-vdW-DF2 single point, with a search for lower electronic states, 2 runs (64 to 67 atoms): 242 to 434 s each on 16 vCPUs (AMD EPYC).", "RPBE single point, with a search for lower electronic states, 2 runs (64 to 67 atoms): 275 to 396 s each on 16 vCPUs (AMD EPYC, Intel Xeon).", "r²SCAN+rVV10 force constants by finite differences in the DFT code, 2 runs (64 to 67 atoms): 278 to 788 s each on 16 vCPUs (AMD EPYC, Intel Xeon).", "r²SCAN+rVV10 force constants by finite differences in the DFT code (3 atoms): 111 s on 8 vCPUs (Intel Xeon)."]}